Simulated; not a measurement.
{"formula": "Li3Al(BO3)2", "space_group": "P-1", "property": "relaxed structure and formation energy", "method": {"name": "r²SCAN", "program": "dft", "known_error": "On oxides and halides in our tests, it missed measured formation enthalpies by 0.07 eV per atom and volumes by 1% on average. Its competing phases and elements may have used any of our builds. Put on one zero, their energies agreed within 0.13 meV per atom in nine of ten, but about one magnetic run in fifty ended in another state."}, "notes": ["A learned potential took the relaxation's first steps, and DFT finished it. No distortion of lower symmetry was looked for, except any that an order of spins or orbitals brings, so the crystal may be unstable against one.", "The hull is built from a list of measured and predicted phases of these elements, in the same method. Most of those were relaxed by a learned potential and then loosely by DFT, which in a few left the potential's cell as it was.", "A label such as Li1 counts that element's sites, in the structure's order.", "The formation energy is relative to bcc Li, fcc Al, α-rhombohedral B and O₂ molecules.", "The gap in r²SCAN is typically 20 to 30% too narrow, by our tests."], "caution": "Some of these results are doubtful; see the notes after them.", "values": {"formation_energy_eV_per_atom": -2.682, "energy_above_hull_meV_per_atom": 16, "cohesive_energy_eV_per_atom": 5.83, "band_gap_eV": 5.72, "gap_is_direct": false, "least_direct_gap_eV": 5.95, "density_g_per_cm3": 2.41, "volume_Å3_per_atom": 9.49, "magnetic_order": "none", "dimensions_of_bonding": 3, "is_polar": false, "nearest_neighbours_Å": {"B–O": 1.34, "Al–O": 1.73, "Li–O": 1.87}, "neighbours": {"Li1": "4 O at 1.90 to 1.99 Å [LiO₄ tetrahedron, angles 103 to 118°]", "Li2": "4 O at 1.87 to 2.23 Å [LiO₄ tetrahedron, uneven bonds, angles 92 to 122°]", "Li3": "4 O (1 at 1.94, 2 at 1.96 and 1 at 2.03 Å) [LiO₄, with angles of 99 to 124°]", "Al": "4 O at 1.73 to 1.79 Å [AlO₄ tetrahedron, angles 102 to 118°]", "B1 and B2": "3 O at 1.34 to 1.41 Å", "O1 and O5": "1 B at 1.39 to 1.40 Å, 1 Al at 1.73 to 1.75 Å and 1 Li at 1.90 to 1.96 Å", "O2 and O4": "1 B at 1.34 to 1.35 Å and 3 Li at 1.87 to 2.03 Å", "O3": "1 B at 1.40 Å, 1 Al at 1.77 Å and 2 Li at 1.94 and 2.23 Å", "O6": "1 B at 1.41 Å, 1 Al at 1.79 Å and 2 Li at 1.99 and 2.02 Å"}, "shortest_distances_of_other_pairs_Å": {"Li–Li": 2.59, "Li–Al": 2.95, "Al–Al": 3.75}, "lowest_mixture_of_other_formulas": [{"formula": "LiBO2", "space_group": "I-42d", "share_of_atoms": 0.667, "formation_energy_eV_per_atom": -2.562, "structure_is_from": "the Materials Project"}, {"formula": "LiAlO2", "space_group": "R-3m", "share_of_atoms": 0.333, "formation_energy_eV_per_atom": -2.968, "structure_is_from": "the Materials Project"}], "energy_above_that_mixture_meV_per_atom": 16}, "measured": ["Measured at an unlisted temperature: a = 4.876 Å, b = 6.191 Å, c = 7.910 Å, α = 74.46°, β = 89.44° and γ = 89.52° (He et al., Journal of Solid State Chemistry, 2002; COD 1100060). The relaxed volume is 0.9% smaller. In the measured cell, the relaxed fractional coordinates put every atom within 0.14 Å of its measured place.", "Measured: density 2.388 g/cm³ (calculated from X-ray cell, X-ray diffraction).", "Measured: volume 9.58 Å³/atom (diffraction)."], "structure": {"cell": {"a": 4.871, "b": 6.159, "c": 7.879, "alpha": 74.61, "beta": 89.29, "gamma": 89.49}, "sites": [["Li", "2i", 0.1682, 0.2626, 0.3892], ["Li", "2i", 0.1765, 0.9687, 0.7385], ["Li", "2i", 0.3192, 0.1037, 0.0716], ["Al", "2i", 0.3508, 0.4471, 0.7278], ["B", "2i", 0.1642, 0.6732, 0.0901], ["B", "2i", 0.3414, 0.8215, 0.4301], ["O", "2i", 0.1208, 0.3377, 0.8978], ["O", "2i", 0.2085, 0.9904, 0.3192], ["O", "2i", 0.2266, 0.7059, 0.592], ["O", "2i", 0.2924, 0.8366, 0.9681], ["O", "2i", 0.3103, 0.5139, 0.2167], ["O", "2i", 0.3882, 0.2419, 0.6045]], "relaxed_in": "r²SCAN", "before_relaxation": {"source": "a measured one from the Crystallography Open Database", "space_group": "P-1", "cell": {"a": 4.876, "b": 6.191, "c": 7.91, "alpha": 74.46, "beta": 89.44, "gamma": 89.52}, "sites": [["Li", "2i", 0.153, 0.264, 0.403], ["Li", "2i", 0.18, 0.954, 0.745], ["Li", "2i", 0.333, 0.117, 0.068], ["Al", "2i", 0.3494, 0.4496, 0.7279], ["B", "2i", 0.167, 0.672, 0.09], ["B", "2i", 0.339, 0.822, 0.431], ["O", "2i", 0.1182, 0.3331, 0.8933], ["O", "2i", 0.2104, 0.9963, 0.3162], ["O", "2i", 0.2234, 0.6988, 0.5916], ["O", "2i", 0.2881, 0.8401, 0.965], ["O", "2i", 0.3141, 0.5089, 0.2144], ["O", "2i", 0.3869, 0.2433, 0.6043]]}}, "notes_on_the_results": {"notes": ["Through its 4 O, Li1 shares an edge with 1 Li, and corners with 2 Li (Li–O–Li 91 to 102°), 3 Al and 4 B. Through its 4 O, Li2 shares an edge with 1 Li, and corners with 4 Li (Li–O–Li 91 to 103°), 2 Al and 4 B. Through its 4 O, Li3 shares an edge with 1 Li, and corners with 4 Li (Li–O–Li 92 to 103°), 1 Al and 4 B. Through its 4 O, Al shares corners with 6 Li and 4 B. Through its 3 O, B1 shares corners with 5 Li and 2 Al. Through its 3 O, B2 shares corners with 7 Li and 2 Al.", "Learned potentials relaxed some other structures of this formula and put them higher, and DFT didn't calculate them, so one may still be lower.", "The relaxed crystal is itself among the listed phases, one from the Materials Project, and the Materials Project or the COD lists a sample in its space group.", "No moments survive from a start with parallel spins.", "The band gap is indirect, from the zone-boundary point k = (0.5, 0.5, 0) to Γ. The least direct gap lies at Γ. Here k is in the reciprocal axes of the conventional cell."]}, "run_times": {"relaxation_and_ground_state": ["The learned potential PET-MAD, first guess at the structure, which DFT may not use (24 atoms): 16 s on 4 vCPUs (AMD EPYC).", "r²SCAN single point, 2 runs (24 atoms): 7 s (48 k-points, spin-polarised) and 9 s (160 k-points) on 16 vCPUs (AMD EPYC).", "r²SCAN relaxation (24 atoms, 48 k-points, 5 steps): 8 s on 16 vCPUs (AMD EPYC).", "r²SCAN single point with band energies, 3 runs (24 atoms, 48 k-points): from 5 s (bands at 15 k-points) to 16 s (bands at 190 k-points) on 16 vCPUs (AMD EPYC), summing to 27 s.", "Together these used 15 vCPU-minutes."]}}